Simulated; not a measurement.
{"formula": "CdZn3S4", "space_group": "P-43m", "property": "surface energy and band edges", "of": {"face": "(1 0 0)", "termination": "half a plane of Zn, with 2 S at 1.31 Å beneath it as cut"}, "method": {"name": "r²SCAN on a slab, with HSE06 for the band edges that are marked so", "program": "dft", "known_error": "In our tests on ten faces, ionisation energies were on average 0.4 eV off in HSE06 and 0.8 in r²SCAN, and up to 1.1 and 1.7 too low (MgO), and seven faces' affinities 0.3 and 0.4 eV off on average, and up to 0.9 and 1.2; the surface energy is untested."}, "notes": ["The cut leaves half of one plane on each side, and a face that ends in a whole plane can have very different values.", "The cut breaks 13.2 Zn–S (2.35 Å) bonds per nm², for the two new faces together.", "The slab is bare and stoichiometric. A learned potential (PET-OMat) chose its cut and starting positions, from which r²SCAN relaxed it, with its middle held. A reconstruction may have been missed.", "The remaining notes are on the crystal's structure and ground state.", "The gap in r²SCAN is typically 20 to 30% too narrow, by our tests."], "caution": "Some of these results are doubtful; see the notes after them.", "values": {"surface_energy_J_per_m2": 0.7, "ionisation_energy_eV": 5.91, "electron_affinity_eV": 3.62, "ionisation_energy_hse06_eV": 6.31, "electron_affinity_hse06_eV": 3.36, "gap_at_face_eV": 2.29, "tensile_surface_stress_averaged_over_directions_N_per_m": -0.4, "outer_atoms_move_out_from_slab_middle_A": {"Zn": -1.07}}, "structure": {"cell": {"a": 5.511}, "sites": [["Cd", "1a", 0, 0, 0], ["Zn", "3c", 0, 0.5, 0.5], ["S", "4e", 0.2625, 0.2625, 0.2625]], "relaxed_in": "r²SCAN", "starting_structure": "a calculated one from the Materials Project", "slab": {"atoms": 32, "thickness_A": 22.0, "surface_cell": {"a": 5.51, "b": 5.51, "gamma": 90.0}}}, "ground_state": {"method": "r²SCAN", "program": "dft", "energy_above_hull_meV_per_atom": 18, "magnetic_order": "none"}, "notes_on_the_results": {"notes": ["Relaxing moves Zn atoms by up to 1.1 Å, so the values are of a face that has rearranged, and may no longer end as it was cut."]}, "run_times": {"this_property": ["The learned potential PET-OMat, first guess at the structure, which DFT may not use (8 atoms): 10 s on 4 vCPUs (AMD EPYC).", "The learned potential PET-OMat, screening and relaxations of candidate slabs, 3 runs (at most 128 atoms): from 41 s (1 face) to 4.1 min (9 faces) on 16 vCPUs (AMD EPYC), summing to 6.0 min.", "r²SCAN single point, 5 runs (cell with vacuum): from 17 s (40 atoms, 8 k-points) to 47 s (64 atoms, 8 k-points) on 16 vCPUs (AMD EPYC), summing to 2.5 min.", "r²SCAN single point, 9 runs: from 9 s (8 atoms, 80 k-points) to 42 s (24 atoms, 12 k-points, cell with vacuum) on 4 vCPUs (AMD EPYC), summing to 3.4 min.", "r²SCAN relaxation in a fixed cell, 6 runs (cell with vacuum): from 8 s (24 atoms, 9 k-points, 4 steps) to 51 s (64 atoms, 6 k-points, 4 steps) on 16 vCPUs (AMD EPYC), summing to 2.4 min.", "r²SCAN single point with band energies, 3 runs (cell with vacuum): from 26 s (32 atoms, 16 k-points, bands at 20 k-points) to 2.1 min (64 atoms, 8 k-points, bands at 22 k-points) on 16 vCPUs (AMD EPYC), summing to 3.4 min.", "r²SCAN single point with band energies (8 atoms, 54 k-points, bands at 1 k-point): 7 s on 4 vCPUs (AMD EPYC).", "HSE06 single point with band energies (8 atoms, 54 k-points, bands at 1 k-point): 24 s on 16 vCPUs (AMD EPYC).", "HSE06 single point, 3 runs (cell with vacuum): from 2.3 min (24 atoms, 9 k-points) to 5.0 min (40 atoms, 3 k-points) on 16 vCPUs (AMD EPYC), summing to 11 min.", "Together these used 7.2 vCPU-hours.", "These runs were for 3 cuts of its faces together."]}}